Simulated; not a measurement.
{"material": "GaN, as a (0001) film at -3% biaxial strain", "series": ["Wurtzites, in a cell of 48 formula units, as a film at -3% strain: the host changes", "GaN, in a cell of 48 formula units, as a film: the strain changes"], "method": "Plane-wave PAW DFT in our DFT code, with static nuclei, in a neutral periodic cell of 48 formula units, Ga48N48. Structures were searched with the learned potential PET-MAD, which also proposed the steps, and relaxed on r²SCAN+rVV10's forces at the k-point (¼, ¼, ¼). Values in r²SCAN, PBEsol and LDA are each relaxed again in that functional, on its own lattice, and HSE06's are single points on the r²SCAN+rVV10 structures. Energies, gaps and charges are taken on four k-points that include Γ, after a search for lower electronic states, which also tries spin in the main method, and in the others if the gap is narrow. A gap is between the last filled and the first empty level there, a defect's included. The smooth cutoff is centred at 570 eV, or 510 eV in HSE06. The film is a bulk cell with no surfaces, whose plane is held at this strain from the same composition's stress-free wurtzite phase (positive is tensile). Its height is free. The RPA (with screening to 400 eV) and G₀W₀ are single points on r²SCAN's orbitals, with the r²SCAN+rVV10 structures folded back to their small cells (8×8×5 k-points for 4 atoms). Coordinations are Hoppe's effective ones, with their weighted bond lengths. The layered structure is the wurtzite's own cell, relaxed with each column's mean buckling held at zero, so it needn't be a minimum. Two cells' levels are lined up by the mean electrostatic potential at their N atoms. There is no vibrational, surface or interface energy.", "known_errors": ["The checks against measurements give mean differences, for r²SCAN+rVV10 unless another method is named. Our marks were set beforehand. A value's is in brackets, and changes between compositions or stresses have to be within 50% of their size, with 80% going the right way.", "The lattice constant a, against AlScN and GaScN films: 0.8% off on 13 values (mark 1%); the changes are 31% off; 9 of 9 go the right way. This met our marks.", "The ratio c/a, against AlScN, AlBN, GaScN and ZnMgO films: 0.9% off on 20 values (mark 1.5%); the changes are 33% off; 12 of 12 go the right way. This met our marks.", "The HSE06 gap, against AlScN, AlBN, AlYN and ZnMgO films: 12% off on 13 values (mark 10%); the changes are 39% off; 7 of 8 go the right way. This missed our marks.", "The dopant's share past which rock salt is lower than wurtzite, against where it first appears in films: 33% off on 4 values (mark 25%). This missed our marks. It's 49% against 35 to 40% in AlScN, 37% against 58% in ZnMgO, and 19% against 30% in AlCrN.", "Other dopants weren't checked, nor the effects of vacancies or strain.", "VASP's r²SCAN+rVV10 differs by 1% on 7 energies (of 339 meV per formula unit on average).", "In undoped crystals, on 33 energies (of 350 meV per formula unit on average), the differences from the RPA are 3% for r²SCAN+rVV10, 5% for r²SCAN, 9% for PBEsol, 6% for LDA and 4% for HSE06.", "A doped cell's stress-free phases are searched twice, the second time harder. So a lower form may remain.", "Another quasi-random arrangement of the dopants changed 36 energies between phases by 5% on average, and 27 meV per formula unit at most."], "doubts": ["Some of these results are doubtful; see the notes after them."], "energy_over_the_wurtzite_phase_meV_per_formula_unit": {"layered hexagonal (held flat)": {"r²SCAN+rVV10": 720.8, "r²SCAN": 693.8, "PBEsol": 677.0, "LDA": 717.5, "HSE06": 696.8, "methods_agree_on_the_sign": "yes"}}, "lowest_of_these": {"r²SCAN+rVV10": "wurtzite", "r²SCAN": "wurtzite", "PBEsol": "wurtzite", "LDA": "wurtzite", "HSE06": "wurtzite"}, "changes": {"from": "GaN, as a (0001) film at 0% biaxial strain", "the layered hexagonal (held flat) phase's energy over the wurtzite phase's, in meV per formula unit": {"r²SCAN+rVV10": 134.5, "r²SCAN": 116.5, "PBEsol": 118.0, "LDA": 130.1, "HSE06": 112.7, "methods_agree_on_the_sign": "yes"}, "the wurtzite phase's gap, in eV": {"r²SCAN+rVV10": 0.07, "r²SCAN": 0.09, "PBEsol": 0.06, "LDA": 0.05, "HSE06": 0.11, "G₀W₀@r²SCAN": 0.14, "methods_agree_on_the_sign": "yes"}, "the wurtzite phase's last filled and first empty levels, in eV": {"HSE06": [0.09, 0.19]}}, "phases": {"wurtzite": {"search": "PET-MAD relaxed 1 start, of which 1 kept this phase, and r²SCAN+rVV10 refined 1.", "r²SCAN+rVV10": {"a_A": 3.081, "c_A": 5.251, "c_over_a": 1.704, "mean_u": 0.3686, "least_and_most_buckling_of_a_column_A": [0.69, 0.69], "volume_per_cation_site_A3": 21.59, "by_element": {"Ga": {"coordination": 4.0, "bond_A": 1.915, "bader_charge_e": 1.68}, "N": {"coordination": 4.0, "bond_A": 1.915, "bader_charge_e": -1.68}}, "mean_stress_in_the_plane_GPa": -15.2}, "r²SCAN": {"a_A": 3.088, "c_A": 5.26}, "PBEsol": {"a_A": 3.087, "c_A": 5.262}, "LDA": {"a_A": 3.058, "c_A": 5.218}, "gap_eV": {"r²SCAN+rVV10": 2.44, "r²SCAN": 2.45, "PBEsol": 1.95, "LDA": 2.18, "HSE06": 3.37, "G₀W₀@r²SCAN": 3.74}}, "layered hexagonal (held flat)": {"r²SCAN+rVV10": {"a_A": 3.081, "c_A": 5.868, "c_over_a": 1.904, "mean_u": 0.5, "least_and_most_buckling_of_a_column_A": [0.0, 0.0], "volume_per_cation_site_A3": 24.13, "by_element": {"Ga": {"coordination": 3.2, "bond_A": 1.85, "bader_charge_e": 1.65}, "N": {"coordination": 3.2, "bond_A": 1.849, "bader_charge_e": -1.65}}, "mean_stress_in_the_plane_GPa": -15.0}, "r²SCAN": {"a_A": 3.088, "c_A": 5.958}, "PBEsol": {"a_A": 3.087, "c_A": 5.885}, "LDA": {"a_A": 3.058, "c_A": 5.804}, "gap_eV": {"r²SCAN+rVV10": 2.01, "r²SCAN": 2.05, "PBEsol": 1.58, "LDA": 1.74, "HSE06": 2.85}, "last_filled_and_first_empty_levels'_shifts_from_the_wurtzite_phase_eV": {"HSE06": [-0.28, -0.8]}}}, "r²SCAN+rVV10_structure_of_the_wurtzite_phase": {"cell_A": [[9.244, 0.0, 0.0], [0.0, 10.674, 0.0], [0.0, 0.0, 10.502]], "fractional_positions": {"Ga": "0.0000 0.0000 0.0000; 0.1667 0.2500 0.0000; 0.0000 0.1667 0.2500; 0.1667 0.4167 0.2500; 0.0000 0.0000 0.5000; 0.1667 0.2500 0.5000; 0.0000 0.1667 0.7500; 0.1666 0.4167 0.7500; 0.0000 0.5000 0.0000; 0.1667 0.7500 0.0000; 0.0000 0.6667 0.2500; 0.1667 0.9167 0.2500; 0.0000 0.5000 0.5000; 0.1667 0.7500 0.5000; 0.0000 0.6667 0.7500; 0.1666 0.9167 0.7500; 0.3333 0.0000 0.0000; 0.5000 0.2500 0.0000; 0.3333 0.1667 0.2500; 0.5000 0.4167 0.2500; 0.3334 0.0000 0.5000; 0.5000 0.2500 0.5000; 0.3333 0.1667 0.7500; 0.5000 0.4167 0.7500; 0.3333 0.5000 0.0000; 0.5000 0.7500 0.0000; 0.3333 0.6667 0.2500; 0.5000 0.9167 0.2500; 0.3334 0.5000 0.5000; 0.5000 0.7500 0.5000; 0.3333 0.6667 0.7500; 0.5000 0.9167 0.7500; 0.6667 0.0000 0.0000; 0.8333 0.2500 0.0000; 0.6667 0.1667 0.2500; 0.8333 0.4167 0.2500; 0.6667 0.0000 0.5000; 0.8333 0.2500 0.5000; 0.6667 0.1667 0.7500; 0.8333 0.4167 0.7500; 0.6667 0.5000 0.0000; 0.8333 0.7500 0.0000; 0.6667 0.6667 0.2500; 0.8333 0.9167 0.2500; 0.6667 0.5000 0.5000; 0.8333 0.7500 0.5000; 0.6667 0.6667 0.7500; 0.8333 0.9167 0.7500", "N": "0.0000 0.0000 0.1843; 0.1667 0.2500 0.1843; 0.0000 0.1667 0.4343; 0.1666 0.4167 0.4343; 0.0000 0.0000 0.6843; 0.1667 0.2500 0.6843; 0.0000 0.1667 0.9343; 0.1666 0.4167 0.9343; 0.0000 0.5000 0.1843; 0.1667 0.7500 0.1843; 0.0000 0.6667 0.4343; 0.1666 0.9167 0.4343; 0.0000 0.5000 0.6843; 0.1667 0.7500 0.6843; 0.0000 0.6667 0.9343; 0.1666 0.9167 0.9343; 0.3333 0.0000 0.1843; 0.5000 0.2500 0.1843; 0.3333 0.1667 0.4343; 0.5000 0.4166 0.4343; 0.3334 0.0000 0.6843; 0.5000 0.2500 0.6843; 0.3333 0.1667 0.9343; 0.5000 0.4167 0.9343; 0.3333 0.5000 0.1843; 0.5000 0.7500 0.1843; 0.3333 0.6667 0.4343; 0.4999 0.9167 0.4343; 0.3334 0.5000 0.6843; 0.5000 0.7500 0.6843; 0.3333 0.6667 0.9343; 0.4999 0.9167 0.9343; 0.6667 0.0000 0.1843; 0.8334 0.2500 0.1843; 0.6666 0.1667 0.4343; 0.8333 0.4167 0.4343; 0.6667 0.0000 0.6843; 0.8333 0.2500 0.6843; 0.6666 0.1667 0.9343; 0.8333 0.4167 0.9343; 0.6667 0.5000 0.1843; 0.8334 0.7500 0.1843; 0.6666 0.6667 0.4343; 0.8333 0.9167 0.4343; 0.6667 0.5000 0.6843; 0.8334 0.7500 0.6843; 0.6666 0.6667 0.9343; 0.8333 0.9167 0.9343"}}, "notes_on_the_results": {"doubts": ["The single point of the layered phase gave no value in RPA."]}, "run_times": ["one phase's search with PET-MAD, and its r²SCAN+rVV10 relaxations in our DFT code (96 atoms): 48 s on 4 vCPUs (AMD EPYC).", "one phase's r²SCAN+rVV10 relaxations in our DFT code as a clamped film, with starts and steps from PET-MAD (96 atoms): 70 s on 4 vCPUs (AMD EPYC).", "one route's r²SCAN+rVV10 relaxations and elastic bands in our DFT code, with starts and steps from PET-MAD (96 atoms): 5,288 s on 4 vCPUs (AMD EPYC).", "r²SCAN+rVV10 single points in our DFT code, with a search for lower electronic states and Bader charges (96 atoms): 289 s on 16 vCPUs (Intel Xeon).", "the phases, bands and saddle relaxed again in r²SCAN, in our DFT code, with steps from PET-MAD (96 atoms): 1,016 s on 8 vCPUs (AMD EPYC).", "r²SCAN single points in our DFT code, with a search for lower electronic states (96 atoms): 50 s on 16 vCPUs (AMD EPYC).", "the phases, bands and saddle relaxed again in PBEsol, in our DFT code, with steps from PET-MAD (96 atoms): 552 s on 8 vCPUs (AMD EPYC).", "PBEsol single points in our DFT code, with a search for lower electronic states (96 atoms): 49 s on 16 vCPUs (AMD EPYC).", "the phases, bands and saddle relaxed again in LDA, in our DFT code, with steps from PET-MAD (96 atoms): 511 s on 8 vCPUs (AMD EPYC).", "LDA single points in our DFT code, with a search for lower electronic states (96 atoms): 35 s on 16 vCPUs (AMD EPYC).", "HSE06 single points in our DFT code, with a search for lower electronic states (96 atoms): 26 s on one H200.", "single point with r²SCAN, then the RPA, in our DFT code (4 atoms): 16 s on one H200.", "single points in our DFT code, with no result, 2 runs: 1 s each on one H200.", "single point with r²SCAN, then GW, in our DFT code (4 atoms): 12 s on one H200."]}